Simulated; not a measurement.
{"formula": "Y3ONS2", "space_group": "C2/m", "property": "point defect", "of": {"defect": "N vacancy"}, "method": {"name": "HSE06 supercell at one k-point, with the atoms held where r²SCAN left them after a search in PBEsol, and corrected for its size", "program": "VASP 6.6.1, with our DFT code for the band gap and the permittivities, and pydefect 0.10.1 for the correction", "known_error": "Seven anion vacancies' levels were 0.5 eV from measured ones on average."}, "notes": ["Charges from +3 to +1 were calculated, in a supercell of 56 atoms whose images lie 9.5 Å apart. There, at one mean-value k-point, away from Γ, VASP relaxed six defect structures with PBEsol, and then, with r²SCAN, the best at each charge that the defect held. A relaxation stops, often at its first step in the second functional, once it is predicted to gain under 4 meV more in the first or 8 meV in the second, and that gain is counted. One that runs out of steps may have up to 50 meV left. The size correction (after Kumagai and Oba) uses a static permittivity of 12.4 to 14.9 by axis.", "The remaining notes are on the crystal's structure and ground state.", "The gap in r²SCAN is typically 20 to 30% too narrow, by our tests."], "caution": "Some of these results are doubtful; see the notes after them.", "values": {"host_band_gap_eV": 3.24, "stable_charges": [3, 2, 1, 0], "further_charges_may_be_stable": true, "transition_levels": [{"charges": "+3/+2", "above_valence_band_eV": 1.22, "below_conduction_band_eV": 2.01}, {"charges": "+2/+1", "above_valence_band_eV": 2.02, "below_conduction_band_eV": 1.22}, {"charges": "+1/0", "above_valence_band_eV": null, "below_conduction_band_eV": null}]}, "structure": {"cell": {"a": 15.134, "b": 3.825, "c": 9.522, "beta": 99.54}, "sites": [["Y", "4i", 0.0524, 0, 0.2625], ["Y", "4i", 0.1967, 0, 0.672], ["Y", "4i", 0.3895, 0, 0.0555], ["O", "4i", 0.4599, 0, 0.8613], ["N", "4i", 0.0951, 0, 0.8055], ["S", "4i", 0.2152, 0, 0.1519], ["S", "4i", 0.3648, 0, 0.5302]], "relaxed_in": "r²SCAN", "starting_structure": "a calculated one, made by putting other elements into a structure from the Materials Project or the Crystallography Open Database and relaxing it with the learned potential PET-OMat"}, "ground_state": {"method": "r²SCAN", "program": "our DFT code", "energy_above_hull_meV_per_atom": 7, "magnetic_order": "none"}, "notes_on_the_results": {"notes": ["VASP then ran HSE06 on three of the defect's structures and on the perfect cell, with the atoms held. Those are the states that were stable in r²SCAN or might become so, and the hybrid hasn't tested any other charge. The valence-band top is the perfect cell's highest level, moved by r²SCAN's step from its k-point to the true top, and the gap of 3.2 eV is HSE06's by our DFT code.", "As the Fermi level rises through the gap, the defect's charge goes from +3 to +2, then +1, then 0. (+3/+2) lies 1.22 eV above the valence-band top and 2.01 eV below the conduction-band bottom. (+2/+1) lies 2.02 eV above the valence-band top and 1.22 eV below the conduction-band bottom. (+1/0) isn't settled: at a charge of 0, its electron might trap itself in so polar a crystal, and no distortion that would trap it was calculated. It isn't known whether the defect can turn negative.", "Counting from the valence-band top, the study from r²SCAN's energies, in the same gap, has (+3/+2) at 1.17 eV; (+2/+1) at 2.02 eV; (+1/0) not settled.", "At a charge of +3, its 4 nearest Y (at first 2.15 to 2.32 Å away) move by 0.3 to 0.6 Å outwards. At a charge of +2, with one unpaired electron and 83% of the atoms' spin on four Y, its 4 nearest Y (at first 2.15 to 2.32 Å away) move by 0.2 to 0.4 Å outwards. At a charge of +1, its 4 nearest Y (at first 2.15 to 2.32 Å away) move about 0.15 Å outwards.", "HSE06 often makes so wide a gap too narrow, by a few tenths of an eV or, in the widest, by over 2 eV, so levels may lie further from one edge or both than is given, and one just inside the true gap may be missed."]}, "run_times": {"this_property": ["Our DFT code, r²SCAN single point (14 atoms, 36 k-points): 8 s on 4 vCPUs (AMD EPYC).", "Our DFT code, HSE06 single point with band energies (14 atoms, 36 k-points, bands at 3 k-points): 80 s on 16 vCPUs (AMD EPYC).", "Our DFT code, r²SCAN single point with band energies (14 atoms, 81 k-points, bands at 4 k-points): 13 s on 4 vCPUs (AMD EPYC).", "Our DFT code, r²SCAN DFPT Γ-point phonons, permittivity and Born charges with their ground state (14 atoms, 60 k-points, further k-points of its own for the field's response): 60 s on 16 vCPUs (AMD EPYC).", "pydefect, finite-size charge corrections, 12 runs: 2 to 4 s each on 4 vCPUs, summing to 34 s.", "Its runs, timed or not, include those on the perfect crystal, and the semilocal search for the defect's structures."]}}